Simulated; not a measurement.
{"material": "amorphous Si₀.₆Ti₀.₄O₂ on Ge", "family": "amorphous insulators on silicon, germanium and other cubic channels", "design": {"channel": "Ge", "host": "Si", "guest": "Ti", "share": 0.4, "nitrogen": 0}, "what": "one periodic stack of amorphous Si₀.₆Ti₀.₄O₂ and Ge(001), with two interfaces", "formula": "Ti18Ge88O106Si27", "method": "A stack is periodic, with two abrupt interfaces on Ge(001), and has no native oxide, interlayer, hydrogen or fixed charge. The insulator has just enough extra anions to take the electrons of the faces' cut bonds. The insulator was melted and quenched between the faces by the learned potential PET-MAD, with every mass set to 25 u, under restraints that keep the channel whole, its back bonds free of anions, the anions apart and the film unpolarised. Then r²SCAN relaxed it for up to about eight steps at one k-point, with the channel's inner planes held, and lined up the two sides by the potentials at their atoms. The insulator's edges are medians over 6 cells of the glass alone, which PET-MAD quenched and r²SCAN relaxed. They are from PBE0 with 1/ε∞ of exact exchange, in one snapshot of PET-MAD's zero-point and 300 K vibrations. The channel's edges are HSE06's at r²SCAN's lattice, with the valence edge raised as spin–orbit coupling raises r²SCAN's. The code is our DFT code, but for the channel's lattice and spin–orbit shift and the glass's ε∞, which are VASP's.", "check_against_measurements": {"summary": "This method failed its check, against internal photoemission from one group on 12 channels and photoemission from seven groups on silicon. Between channels, a change in the insulator's conduction edge over the channel's valence edge was 0.68 eV off (root mean square), where 0.5 was allowed and predicting no change gives 0.70. A change of insulator was 0.69 eV off for electrons, against 0.64, and 0.87 for holes, against 0.92. Without silica, both were about twice as far off as predicting no change. Against internal photoemission, the conduction edges of insulators other than silica lay 0.5 eV too low on silicon, on average, and 0.5 eV too high on germanium. Barriers for holes were 0.7 eV too high on average, and Al₂O₃'s and HfO₂'s on silicon 0.9 to 2.3 eV too high. Nine of the alloy channels weren't compared, SiGe among them. The channel's gap, which the barrier for electrons subtracts, is unchecked, as are the density, the permittivity and the bonds.", "properties": {}}, "caveats": ["The potential feels no long-range field, and it sets where the ions near the interface end up, and so the interface's dipole. Melting eight pairs again in r²SCAN moved their mean barriers by up to 0.7 eV, and the standard errors leave that out.", "A stack has a gap if r²SCAN gives it over 0.3 eV at its one k-point. The others are averaged in, and the mean is unsound if they are the majority.", "By our own rule, a cell is partly crystallised if its cations' strongest Bragg peak is over half a perfect crystal's. Glassy ones have 0.15 to 0.4 of it, and some lie between.", "The hybrid's gaps of these glasses can miss those of real films by about 2 eV either way. Silica's is 9.9 eV against a measured 8.9 (Afanas'ev and Stesmans, 2000)."], "this_stack": {"electron_barrier_ev": 2.273, "hole_barrier_ev": 4.174, "r2scan_gap_at_one_k_point_ev": 0.87}, "mean_of_all_stacks": {"electron_barrier_ev": 2.337, "hole_barrier_ev": 4.111, "percent_with_a_gap": 80.0}, "partly_crystallised": false, "strongest_bragg_peak_of_the_cations": 0.157, "mean_atom_of_the_channel_faces": {"bonds_to_insulator_anions": 2.0, "bonds_to_insulator_cations": 0.0, "bonds_along_the_face": 0.0, "share_with_under_four_bonds": 0.062}, "largest_force_left_ev_angstrom": 0.153, "quench_ps": 13.8, "structure_from_learned_potential": {"lattice_angstrom": [[11.361, 0.0, 0.0], [0.0, 11.361, 0.0], [0.0, 0.0, 34.227]], "sites_fractional": [["Ge", 0.9574, 0.9603, 0.416], ["Ge", 0.254, 0.2883, 0.4247], ["Ge", 0.9663, 0.4753, 0.4083], ["Ge", 0.2746, 0.7748, 0.4083], ["Ge", 0.4725, 0.9891, 0.4129], ["Ge", 0.7591, 0.2717, 0.4146], ["Ge", 0.5522, 0.5491, 0.4148], ["Ge", 0.7512, 0.7588, 0.404], ["Ge", 0.1177, 0.3646, 0.3736], ["Ge", 0.3692, 0.1477, 0.3779], ["Ge", 0.1189, 0.8805, 0.3739], ["Ge", 0.3861, 0.6259, 0.3732], ["Ge", 0.6274, 0.386, 0.3728], ["Ge", 0.8671, 0.1203, 0.3762], ["Ge", 0.6155, 0.8851, 0.3702], ["Ge", 0.8754, 0.6262, 0.368], ["Ge", 0.9952, 0.2407, 0.3326], ["Ge", 0.2498, 0.0105, 0.3345], ["Ge", 0.0053, 0.7522, 0.3309], ["Ge", 0.2496, 0.4971, 0.3343], ["Ge", 0.501, 0.2547, 0.3334], ["Ge", 0.7479, 0.0035, 0.3316], ["Ge", 0.5005, 0.7507, 0.3303], ["Ge", 0.7504, 0.5007, 0.3295], ["Ge", 0.125, 0.125, 0.2904], ["Ge", 0.375, 0.375, 0.2904], ["Ge", 0.125, 0.625, 0.2904], ["Ge", 0.375, 0.875, 0.2904], ["Ge", 0.625, 0.125, 0.2904], ["Ge", 0.875, 0.375, 0.2904], ["Ge", 0.625, 0.625, 0.2904], ["Ge", 0.875, 0.875, 0.2904], ["Ge", 0.0, 0.0, 0.2489], ["Ge", 0.25, 0.25, 0.2489], ["Ge", 0.0, 0.5, 0.2489], ["Ge", 0.25, 0.75, 0.2489], ["Ge", 0.5, 0.0, 0.2489], ["Ge", 0.75, 0.25, 0.2489], ["Ge", 0.5, 0.5, 0.2489], ["Ge", 0.75, 0.75, 0.2489], ["Ge", 0.125, 0.375, 0.2075], ["Ge", 0.375, 0.125, 0.2075], ["Ge", 0.125, 0.875, 0.2075], ["Ge", 0.375, 0.625, 0.2075], ["Ge", 0.625, 0.375, 0.2075], ["Ge", 0.875, 0.125, 0.2075], ["Ge", 0.625, 0.875, 0.2075], ["Ge", 0.875, 0.625, 0.2075], ["Ge", 0.0, 0.25, 0.166], ["Ge", 0.25, 0.0, 0.166], ["Ge", 0.0, 0.75, 0.166], ["Ge", 0.25, 0.5, 0.166], ["Ge", 0.5, 0.25, 0.166], ["Ge", 0.75, 0.0, 0.166], ["Ge", 0.5, 0.75, 0.166], ["Ge", 0.75, 0.5, 0.166], ["Ge", 0.125, 0.125, 0.1245], ["Ge", 0.375, 0.375, 0.1245], ["Ge", 0.125, 0.625, 0.1245], ["Ge", 0.375, 0.875, 0.1245], ["Ge", 0.625, 0.125, 0.1245], ["Ge", 0.875, 0.375, 0.1245], ["Ge", 0.625, 0.625, 0.1245], ["Ge", 0.875, 0.875, 0.1245], ["Ge", 0.0015, 0.001, 0.085], ["Ge", 0.2502, 0.2556, 0.0853], ["Ge", 0.9974, 0.5004, 0.0813], ["Ge", 0.2586, 0.7385, 0.0842], ["Ge", 0.4909, 0.0099, 0.0809], ["Ge", 0.7556, 0.2497, 0.0803], ["Ge", 0.5081, 0.4962, 0.0798], ["Ge", 0.7419, 0.7526, 0.0836], ["Ge", 0.138, 0.3797, 0.0412], ["Ge", 0.3734, 0.1532, 0.0377], ["Ge", 0.1183, 0.8579, 0.0507], ["Ge", 0.3856, 0.6286, 0.0379], ["Ge", 0.6188, 0.3543, 0.0361], ["Ge", 0.8953, 0.1266, 0.0396], ["Ge", 0.6243, 0.8855, 0.0423], ["Ge", 0.8546, 0.6171, 0.0433], ["Ge", 0.0826, 0.1996, 0.0044], ["Ge", 0.2264, 0.9421, 0.998], ["Ge", 0.97, 0.7636, 0.0116], ["Ge", 0.2823, 0.4794, 0.9981], ["Ge", 0.4881, 0.2565, 0.9816], ["Ge", 0.7784, 0.9829, 0.0032], ["Ge", 0.4787, 0.7923, 0.9987], ["Ge", 0.7476, 0.4879, 0.9969], ["O", 0.6725, 0.0788, 0.809], ["O", 0.0525, 0.7389, 0.8242], ["O", 0.6193, 0.9289, 0.7534], ["O", 0.5263, 0.4873, 0.4604], ["Si", 0.7523, 0.6396, 0.6159], ["Si", 0.8423, 0.8179, 0.9038], ["Si", 0.5117, 0.0663, 0.5663], ["O", 0.6649, 0.911, 0.6487], ["O", 0.2233, 0.697, 0.4488], ["O", 0.2843, 0.4437, 0.7611], ["O", 0.8855, 0.6824, 0.6256], ["Ti", 0.7131, 0.2025, 0.8391], ["O", 0.4184, 0.6698, 0.6367], ["Si", 0.1202, 0.8544, 0.916], ["O", 0.485, 0.0406, 0.6883], ["O", 0.7578, 0.5231, 0.5884], ["O", 0.184, 0.9287, 0.8822], ["O", 0.8192, 0.0079, 0.7047], ["O", 0.3766, 0.519, 0.5268], ["O", 0.6991, 0.1581, 0.8909], ["O", 0.5336, 0.7762, 0.7039], ["O", 0.0452, 0.9776, 0.8257], ["Ti", 0.0053, 0.7851, 0.6363], ["O", 0.6808, 0.1509, 0.6515], ["Ti", 0.5766, 0.1608, 0.4877], ["O", 0.2541, 0.2718, 0.554], ["O", 0.1721, 0.7214, 0.9154], ["Ti", 0.1464, 0.3646, 0.5798], ["O", 0.1168, 0.2434, 0.7941], ["O", 0.9981, 0.8402, 0.6851], ["O", 0.2862, 0.1821, 0.738], ["O", 0.6078, 0.4233, 0.54], ["O", 0.0837, 0.3423, 0.6271], ["O", 0.3754, 0.9086, 0.9888], ["O", 0.4925, 0.2673, 0.6735], ["Si", 0.5715, 0.2319, 0.6356], ["O", 0.5293, 0.0396, 0.4575], ["O", 0.6853, 0.748, 0.5933], ["O", 0.2396, 0.1093, 0.6695], ["O", 0.4903, 0.3226, 0.7538], ["O", 0.8367, 0.607, 0.7525], ["O", 0.1928, 0.8619, 0.7797], ["Si", 0.9077, 0.4513, 0.9191], ["Ti", 0.4674, 0.1977, 0.7226], ["Ti", 0.3443, 0.987, 0.6713], ["O", 0.6568, 0.6588, 0.4298], ["O", 0.0609, 0.6824, 0.9797], ["Si", 0.5919, 0.0599, 0.7708], ["O", 0.8082, 0.4961, 0.889], ["Ti", 0.3061, 0.5393, 0.7198], ["Si", 0.6695, 0.8878, 0.6021], ["O", 0.3933, 0.0656, 0.5394], ["O", 0.8309, 0.7261, 0.8679], ["Ti", 0.0964, 0.5876, 0.814], ["O", 0.7927, 0.3073, 0.5584], ["O", 0.4558, 0.098, 0.774], ["O", 0.3708, 0.8809, 0.4287], ["Si", 0.749, 0.6089, 0.8676], ["Si", 0.1406, 0.0362, 0.855], ["Si", 0.3318, 0.4562, 0.806], ["O", 0.2686, 0.6852, 0.7353], ["Ti", 0.9816, 0.3249, 0.807], ["Ti", 0.4876, 0.4255, 0.5066], ["O", 0.6916, 0.2287, 0.4586], ["O", 0.3851, 0.3803, 0.9787], ["O", 0.6205, 0.3184, 0.82], ["O", 0.5318, 0.7629, 0.9509], ["Si", 0.6979, 0.3995, 0.5761], ["O", 0.0615, 0.5694, 0.7627], ["O", 0.7098, 0.0405, 0.9605], ["Ti", 0.6703, 0.0309, 0.6854], ["Si", 0.2925, 0.8184, 0.7498], ["O", 0.3365, 0.9059, 0.6257], ["O", 0.422, 0.8192, 0.7702], ["O", 0.853, 0.4312, 0.9628], ["O", 0.6265, 0.3448, 0.6128], ["O", 0.8952, 0.8848, 0.9892], ["Ti", 0.3017, 0.7548, 0.6142], ["O", 0.6738, 0.6085, 0.6542], ["O", 0.7768, 0.9615, 0.5831], ["O", 0.0779, 0.0599, 0.7237], ["O", 0.1458, 0.9305, 0.9551], ["O", 0.9589, 0.3269, 0.9036], ["O", 0.2534, 0.0825, 0.8307], ["O", 0.9483, 0.9592, 0.5318], ["O", 0.6488, 0.5739, 0.9687], ["Ti", 0.0838, 0.4058, 0.6753], ["Ti", 0.96, 0.9511, 0.7203], ["O", 0.1523, 0.7271, 0.6302], ["Ti", 0.5289, 0.6455, 0.6734], ["O", 0.018, 0.0151, 0.4591], ["O", 0.0116, 0.549, 0.9187], ["Si", 0.9157, 0.2425, 0.5501], ["O", 0.7296, 0.577, 0.8228], ["O", 0.2497, 0.5546, 0.8263], ["O", 0.0297, 0.5363, 0.4503], ["O", 0.9009, 0.1133, 0.9271], ["Ti", 0.2703, 0.1986, 0.7956], ["O", 0.9343, 0.1352, 0.5815], ["O", 0.1023, 0.2771, 0.7041], ["O", 0.2258, 0.1016, 0.0089], ["O", 0.2706, 0.4335, 0.4453], ["O", 0.0151, 0.4623, 0.8328], ["Si", 0.7148, 0.5941, 0.7763], ["O", 0.4591, 0.5395, 0.7049], ["O", 0.0164, 0.344, 0.5507], ["O", 0.2151, 0.4913, 0.6797], ["O", 0.9918, 0.9158, 0.6063], ["O", 0.161, 0.5802, 0.5175], ["Si", 0.7692, 0.0652, 0.9179], ["O", 0.0928, 0.2137, 0.9535], ["Si", 0.9421, 0.5153, 0.7426], ["O", 0.931, 0.1775, 0.5074], ["O", 0.6303, 0.7048, 0.7692], ["O", 0.9632, 0.4939, 0.6966], ["O", 0.779, 0.9418, 0.8942], ["Si", 0.0083, 0.1987, 0.9156], ["O", 0.8638, 0.2375, 0.8286], ["Ti", 0.2777, 0.1602, 0.5181], ["O", 0.6299, 0.6385, 0.8927], ["O", 0.455, 0.2673, 0.4958], ["O", 0.851, 0.8523, 0.4309], ["Si", 0.0615, 0.8602, 0.7991], ["O", 0.2204, 0.5056, 0.5848], ["O", 0.3035, 0.7147, 0.5625], ["Si", 0.5499, 0.8049, 0.7498], ["O", 0.2163, 0.5261, 0.9541], ["O", 0.6577, 0.4721, 0.7615], ["Si", 0.173, 0.1552, 0.7087], ["Si", 0.5618, 0.3986, 0.786], ["O", 0.4973, 0.154, 0.6036], ["O", 0.2424, 0.1973, 0.465], ["O", 0.615, 0.1154, 0.5364], ["Si", 0.9129, 0.9931, 0.5768], ["O", 0.4698, 0.4918, 0.8059], ["O", 0.5512, 0.9361, 0.5805], ["O", 0.9187, 0.3876, 0.7634], ["O", 0.9791, 0.8437, 0.9116], ["Si", 0.6432, 0.6822, 0.938], ["O", 0.9608, 0.8699, 0.7659], ["O", 0.2892, 0.899, 0.7108], ["Si", 0.2682, 0.5842, 0.5488], ["O", 0.0815, 0.1435, 0.8795], ["O", 0.8657, 0.3755, 0.4299], ["O", 0.3257, 0.3226, 0.8233], ["O", 0.769, 0.7536, 0.9395], ["Ti", 0.1781, 0.5551, 0.4664], ["Si", 0.0105, 0.0569, 0.5041], ["O", 0.63, 0.1414, 0.7324], ["O", 0.1428, 0.0762, 0.521], ["Si", 0.1147, 0.6173, 0.9419]]}, "structure_after_r2scan": {"lattice_angstrom": [[11.361, 0.0, 0.0], [0.0, 11.361, 0.0], [0.0, 0.0, 34.227]], "sites_fractional": [["Ge", 0.95, 0.9569, 0.4157], ["Ge", 0.2522, 0.2824, 0.4251], ["Ge", 0.971, 0.4736, 0.4076], ["Ge", 0.2761, 0.7723, 0.4103], ["Ge", 0.4727, 0.9868, 0.4118], ["Ge", 0.7623, 0.2763, 0.4156], ["Ge", 0.5483, 0.5502, 0.4144], ["Ge", 0.7466, 0.756, 0.4037], ["Ge", 0.1197, 0.3633, 0.3733], ["Ge", 0.371, 0.1473, 0.3785], ["Ge", 0.1167, 0.8761, 0.3763], ["Ge", 0.3844, 0.6283, 0.3729], ["Ge", 0.6284, 0.3872, 0.3739], ["Ge", 0.8648, 0.1206, 0.377], ["Ge", 0.6145, 0.8837, 0.3695], ["Ge", 0.8756, 0.6256, 0.369], ["Ge", 0.9949, 0.2399, 0.3324], ["Ge", 0.2478, 0.0087, 0.3354], ["Ge", 0.0049, 0.7515, 0.331], ["Ge", 0.25, 0.497, 0.3337], ["Ge", 0.5018, 0.2552, 0.3333], ["Ge", 0.7477, 0.0036, 0.3311], ["Ge", 0.5, 0.75, 0.3294], ["Ge", 0.7508, 0.5007, 0.3296], ["Ge", 0.125, 0.125, 0.2904], ["Ge", 0.375, 0.375, 0.2904], ["Ge", 0.125, 0.625, 0.2904], ["Ge", 0.375, 0.875, 0.2904], ["Ge", 0.625, 0.125, 0.2904], ["Ge", 0.875, 0.375, 0.2904], ["Ge", 0.625, 0.625, 0.2904], ["Ge", 0.875, 0.875, 0.2904], ["Ge", 0.0, 0.0, 0.2489], ["Ge", 0.25, 0.25, 0.2489], ["Ge", 0.0, 0.5, 0.2489], ["Ge", 0.25, 0.75, 0.2489], ["Ge", 0.5, 0.0, 0.2489], ["Ge", 0.75, 0.25, 0.2489], ["Ge", 0.5, 0.5, 0.2489], ["Ge", 0.75, 0.75, 0.2489], ["Ge", 0.125, 0.375, 0.2075], ["Ge", 0.375, 0.125, 0.2075], ["Ge", 0.125, 0.875, 0.2075], ["Ge", 0.375, 0.625, 0.2075], ["Ge", 0.625, 0.375, 0.2075], ["Ge", 0.875, 0.125, 0.2075], ["Ge", 0.625, 0.875, 0.2075], ["Ge", 0.875, 0.625, 0.2075], ["Ge", 0.0, 0.25, 0.166], ["Ge", 0.25, 0.0, 0.166], ["Ge", 0.0, 0.75, 0.166], ["Ge", 0.25, 0.5, 0.166], ["Ge", 0.5, 0.25, 0.166], ["Ge", 0.75, 0.0, 0.166], ["Ge", 0.5, 0.75, 0.166], ["Ge", 0.75, 0.5, 0.166], ["Ge", 0.125, 0.125, 0.1245], ["Ge", 0.375, 0.375, 0.1245], ["Ge", 0.125, 0.625, 0.1245], ["Ge", 0.375, 0.875, 0.1245], ["Ge", 0.625, 0.125, 0.1245], ["Ge", 0.875, 0.375, 0.1245], ["Ge", 0.625, 0.625, 0.1245], ["Ge", 0.875, 0.875, 0.1245], ["Ge", 0.0007, 0.0009, 0.0852], ["Ge", 0.2508, 0.2538, 0.0851], ["Ge", 0.9975, 0.4986, 0.0816], ["Ge", 0.2588, 0.7379, 0.0848], ["Ge", 0.4921, 0.0066, 0.0814], ["Ge", 0.7571, 0.2483, 0.0806], ["Ge", 0.5089, 0.4955, 0.0802], ["Ge", 0.7421, 0.7508, 0.0839], ["Ge", 0.1349, 0.3763, 0.0409], ["Ge", 0.3788, 0.1518, 0.0391], ["Ge", 0.117, 0.8562, 0.0515], ["Ge", 0.383, 0.626, 0.0384], ["Ge", 0.6163, 0.3494, 0.0372], ["Ge", 0.8944, 0.1241, 0.0386], ["Ge", 0.6233, 0.8814, 0.042], ["Ge", 0.8534, 0.6135, 0.0437], ["Ge", 0.0825, 0.1966, 0.0041], ["Ge", 0.2222, 0.9405, 0.9987], ["Ge", 0.9693, 0.7598, 0.0128], ["Ge", 0.28, 0.4763, 0.9995], ["Ge", 0.4844, 0.2549, 0.9824], ["Ge", 0.7771, 0.9787, 0.0034], ["Ge", 0.4746, 0.7886, 0.9998], ["Ge", 0.7448, 0.4835, 0.9985], ["O", 0.6414, 0.0731, 0.8095], ["O", 0.0269, 0.7241, 0.8236], ["O", 0.577, 0.9167, 0.7593], ["O", 0.5205, 0.494, 0.4614], ["Si", 0.7158, 0.6343, 0.6112], ["Si", 0.8342, 0.8096, 0.9048], ["Si", 0.4829, 0.0662, 0.5634], ["O", 0.6231, 0.9038, 0.6471], ["O", 0.2481, 0.6873, 0.4522], ["O", 0.2645, 0.4345, 0.7583], ["O", 0.8494, 0.6794, 0.6201], ["Ti", 0.6964, 0.1935, 0.8384], ["O", 0.3796, 0.6616, 0.6435], ["Si", 0.1121, 0.8461, 0.9172], ["O", 0.4546, 0.0365, 0.6876], ["O", 0.7147, 0.5205, 0.5825], ["O", 0.1698, 0.9194, 0.8822], ["O", 0.7821, 0.9927, 0.7056], ["O", 0.3254, 0.5166, 0.5186], ["O", 0.692, 0.1502, 0.8906], ["O", 0.5231, 0.7616, 0.7063], ["O", 0.0288, 0.9616, 0.825], ["Ti", 0.9684, 0.7808, 0.6337], ["O", 0.6506, 0.1452, 0.6512], ["Ti", 0.5706, 0.1621, 0.485], ["O", 0.227, 0.2746, 0.5485], ["O", 0.1665, 0.7143, 0.9166], ["Ti", 0.1164, 0.3554, 0.5769], ["O", 0.099, 0.2251, 0.7908], ["O", 0.9584, 0.8262, 0.6838], ["O", 0.2611, 0.1686, 0.7342], ["O", 0.5508, 0.4128, 0.5392], ["O", 0.065, 0.3219, 0.6251], ["O", 0.3713, 0.9054, 0.9905], ["O", 0.4636, 0.2625, 0.6718], ["Si", 0.5432, 0.2266, 0.6336], ["O", 0.5368, 0.0354, 0.4559], ["O", 0.6435, 0.7431, 0.5912], ["O", 0.2032, 0.0933, 0.6671], ["O", 0.4726, 0.3119, 0.7528], ["O", 0.8177, 0.5953, 0.7516], ["O", 0.1654, 0.8383, 0.7768], ["Si", 0.9036, 0.4435, 0.9204], ["Ti", 0.4399, 0.1914, 0.7201], ["Ti", 0.3146, 0.9781, 0.6701], ["O", 0.6517, 0.6591, 0.4303], ["O", 0.0581, 0.6731, 0.9815], ["Si", 0.5562, 0.0515, 0.7725], ["O", 0.8033, 0.488, 0.8905], ["Ti", 0.2879, 0.5235, 0.7155], ["Si", 0.6315, 0.8828, 0.6002], ["O", 0.3639, 0.0653, 0.5374], ["O", 0.8213, 0.7168, 0.8693], ["Ti", 0.0733, 0.5725, 0.8134], ["O", 0.7535, 0.3085, 0.5525], ["O", 0.4215, 0.0958, 0.7758], ["O", 0.3691, 0.8834, 0.4294], ["Si", 0.7413, 0.5985, 0.8688], ["Si", 0.124, 0.0228, 0.8538], ["Si", 0.3096, 0.4426, 0.8035], ["O", 0.2384, 0.6694, 0.7275], ["Ti", 0.9652, 0.3074, 0.8028], ["Ti", 0.4458, 0.4193, 0.4991], ["O", 0.6893, 0.2354, 0.4591], ["O", 0.3837, 0.3781, 0.9808], ["O", 0.6027, 0.3109, 0.8202], ["O", 0.523, 0.7541, 0.9518], ["Si", 0.6551, 0.3951, 0.5713], ["O", 0.0414, 0.5586, 0.7621], ["O", 0.7043, 0.0307, 0.9604], ["Ti", 0.6368, 0.0222, 0.6836], ["Si", 0.2655, 0.7963, 0.7467], ["O", 0.3087, 0.8954, 0.6253], ["O", 0.3912, 0.7849, 0.7694], ["O", 0.8502, 0.4253, 0.9643], ["O", 0.5988, 0.3386, 0.6109], ["O", 0.892, 0.8784, 0.99], ["Ti", 0.2698, 0.7442, 0.6163], ["O", 0.6454, 0.5989, 0.6509], ["O", 0.7433, 0.954, 0.5839], ["O", 0.0473, 0.0449, 0.7225], ["O", 0.1412, 0.9227, 0.9559], ["O", 0.9546, 0.3193, 0.9049], ["O", 0.2363, 0.0676, 0.8292], ["O", 0.9126, 0.9568, 0.5318], ["O", 0.6432, 0.5681, 0.9707], ["Ti", 0.063, 0.3902, 0.6726], ["Ti", 0.926, 0.9374, 0.7196], ["O", 0.1161, 0.7217, 0.6289], ["Ti", 0.5063, 0.6357, 0.6742], ["O", 0.0011, 0.0097, 0.4606], ["O", 0.0078, 0.5409, 0.9199], ["Si", 0.8774, 0.2407, 0.5479], ["O", 0.7228, 0.5651, 0.8239], ["O", 0.2271, 0.5393, 0.8246], ["O", 0.0549, 0.5301, 0.4463], ["O", 0.8927, 0.1075, 0.9283], ["Ti", 0.2566, 0.18, 0.7932], ["O", 0.8894, 0.135, 0.5806], ["O", 0.0725, 0.264, 0.7033], ["O", 0.2218, 0.0996, 0.0096], ["O", 0.2871, 0.4164, 0.4506], ["O", 0.9956, 0.4425, 0.8303], ["Si", 0.6995, 0.5839, 0.7777], ["O", 0.4452, 0.5256, 0.7059], ["O", 0.9798, 0.3401, 0.551], ["O", 0.2022, 0.4626, 0.6761], ["O", 0.959, 0.9181, 0.6066], ["O", 0.1259, 0.6002, 0.5168], ["Si", 0.7627, 0.0578, 0.9178], ["O", 0.0898, 0.2004, 0.9529], ["Si", 0.924, 0.5047, 0.7406], ["O", 0.9004, 0.173, 0.5063], ["O", 0.6133, 0.6954, 0.7735], ["O", 0.9489, 0.4879, 0.6944], ["O", 0.7751, 0.9348, 0.8939], ["Si", 0.0016, 0.1894, 0.9157], ["O", 0.847, 0.2212, 0.8254], ["Ti", 0.2433, 0.1514, 0.5157], ["O", 0.6227, 0.6268, 0.8943], ["O", 0.4425, 0.2603, 0.4866], ["O", 0.843, 0.8506, 0.4311], ["Si", 0.0369, 0.844, 0.7979], ["O", 0.185, 0.4991, 0.5825], ["O", 0.286, 0.7027, 0.5655], ["Si", 0.525, 0.7866, 0.7528], ["O", 0.2129, 0.5196, 0.9553], ["O", 0.6392, 0.464, 0.7626], ["Si", 0.1421, 0.1411, 0.7071], ["Si", 0.5423, 0.3881, 0.7857], ["O", 0.4672, 0.149, 0.6024], ["O", 0.2174, 0.1854, 0.4635], ["O", 0.5886, 0.1179, 0.5359], ["Si", 0.8769, 0.9915, 0.5764], ["O", 0.4474, 0.479, 0.805], ["O", 0.5173, 0.9344, 0.5777], ["O", 0.9013, 0.375, 0.76], ["O", 0.9709, 0.8321, 0.9139], ["Si", 0.6351, 0.6741, 0.9392], ["O", 0.9328, 0.8588, 0.7658], ["O", 0.2701, 0.888, 0.7105], ["Si", 0.2316, 0.5835, 0.5477], ["O", 0.0669, 0.1316, 0.8783], ["O", 0.8707, 0.3779, 0.4316], ["O", 0.3038, 0.3083, 0.8203], ["O", 0.759, 0.7487, 0.9406], ["Ti", 0.1918, 0.5514, 0.4702], ["Si", 0.9801, 0.0523, 0.5045], ["O", 0.5965, 0.1254, 0.7327], ["O", 0.1084, 0.073, 0.5245], ["Si", 0.1106, 0.6098, 0.9432]]}, "definitions": "The barrier for holes is the channel's valence edge less the insulator's, and that for electrons is the insulator's conduction edge less the channel's. By our own rule, the glass's valence edge passes over one filled level for every 20 anions, which in oxides usually puts it 0.2 to 0.7 eV under the highest, and with nitrogen can put it further. Its conduction edge passes over up to as many empty levels that are spread over fewer than ten atoms.", "run_times": ["r²SCAN and HSE06 on the channel's crystal in our DFT code (8 atoms): 44 s on 16 vCPUs (Intel Xeon).", "melt, quench and vibrations of the glass with PET-MAD, 6 runs (111 atoms): 844 to 1,694 s each on 4 vCPUs (AMD EPYC, Intel Xeon).", "r²SCAN relaxation of the glass in our DFT code, 6 runs (111 atoms): 128 to 650 s each on 16 vCPUs (AMD EPYC).", "levels of the glass in our DFT code, once with HSE06 and twice with dielectric-dependent PBE0, 6 runs (111 atoms): 292 to 588 s each on 16 vCPUs (AMD EPYC, Intel Xeon).", "melt and quench of the insulator on the channel with PET-MAD, 10 runs (239 atoms): 868 to 1,263 s each on 16 vCPUs (AMD EPYC).", "r²SCAN relaxation of the stack in our DFT code, 10 runs (239 atoms): 219 to 522 s each on 16 vCPUs (AMD EPYC, Intel Xeon)."]}